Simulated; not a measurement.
{"property": "capture of carriers at a defect's level", "host": "monoclinic HfO₂", "formula": "HfO2", "space_group": "P2_1/c", "defect": "F on a site of O next to La on a site of Hf", "symbol": "F_O–La_Hf", "level": "(0/-1)", "lies_on": "site 2 of O's 2 kinds (3 Hf at a mean 2.08 Å in the crystal)", "series": ["Capture at the levels of F_O–La_Hf in monoclinic HfO₂", "Capture at the (0/-1) level of F_O in monoclinic HfO₂, alone and with a neighbouring defect", "Capture at the (0/-1) level of La_Hf in monoclinic HfO₂, alone and with a neighbouring defect"], "method": "Every value is calculated by DFT, and not measured, in our plane-wave PAW DFT code. Each is under its method's name: the screened hybrid HSE06; DD-r²SCAN, which is r²SCAN with a share of 1/ε∞ = 0.22 of unscreened exact exchange; the middle-range hybrid HISS; or plain r²SCAN, whose gap is too narrow. The cell has 144 sites, on r²SCAN's lattice, with one mean-value k-point and smooth cutoffs centred on 510 eV (HSE06 and HISS) and 570 eV (DD-r²SCAN and r²SCAN). Each charge's start came from a search of many sites, shapes and spins in r²SCAN and HSE06, on an earlier build. HSE06 relaxed those starts. To find two states that a downhill path joins, one charge's structure is then given the other charge and relaxed. Each method relaxed both states at those spins, and followed each along the line through the minima, with closed shells kept unpolarised. Lower electronic states were searched for at both minima's structures, and not at the other points. The points take a looser SCF tolerance than the default, which moved a test's energy by under 0.2 meV. Where the carrier leaves its orbital on the defect, the difference of the two curves is extended as a straight line. Levels have Kumagai and Oba's correction (Phys. Rev. B 89, 195205), and count from that method's own band edges. The ions beyond the cell are added, as a second vibration that a point charge displaces, to the relaxation energies, Huang–Rhys factors, light, barriers and cross-sections. Cross-sections follow Alkauskas, Yan and Van de Walle (Phys. Rev. B 90, 075202), on each method's anharmonic curves. All take HSE06's electron–phonon coupling with the bands within 26 meV of the edge, uncorrected for the cell's charge, and a point charge's Sommerfeld factor at HSE06's harmonic mean mass. That analysis is by our own code. There is no spin–orbit coupling, dispersion term, vibrational entropy or narrowing of the gap by vibrations.", "lab_check": {"result": "This kind missed most of the marks that were set before it was compared with measurements. Only its levels passed. The figures are HSE06's, mostly for Si, Ge and GaN, and no gate oxide or silicon nitride was checked.", "levels": "Passed in HSE06 and DD-r²SCAN, and missed in the other two. 55 of 57 were found, and missed by 0.13 eV on average (10% of the gap), and by up to 0.67. DD-r²SCAN's missed by 0.13, HISS's by 0.18 and r²SCAN's by 0.28. Differences within a host missed by 0.14 eV, which is 90% of their mean size, though those over 0.2 eV had the right sign in 93% of pairs. The only three in oxides (Ga₂O₃ and ZnO) were all about 0.4 eV too shallow (34 to 71% of their depth). HSE06's gaps of GaN and AlN are 8% too narrow, and the other hybrids' 5 to 16% too wide. Oxides' gaps may be further off.", "relaxation_energies": "Missed. 20 were too large by 0.17 eV on average (53% of the measured mean), as an offset and not a factor, and the other hybrids' were larger still. In GaN about 0.07 eV of that comes from how the measured ones are defined. Changes within a host were good to 28%, and those over 0.1 eV had the right sign in 96% of pairs. Ten phonon energies were 37% too low, largely as they leave out the ions beyond the cell.", "light": "Missed. All 16 energies were too low, by 0.45 eV on average (17%; DD-r²SCAN's missed by 12% and HISS's by 11%) and by up to 1.3 in ZnO, though changes over 0.2 eV within a host all had the right sign. Ten widths in GaN were within 11% on average, but their order was unreliable.", "cross_sections": "Missed badly. 30 of 44 got a value. The 16 that release under three times their relaxation energy were off by a median factor of 10, and by up to 10⁵. The other 14 were off by a median factor of about 6,000, and by up to 10¹⁰ or more, nearly all too low, as were all 7 at attractive centres.", "barriers": "Missed. The cross-sections' own had a value for only 11, which missed by 0.02 eV on average, or as much as their size. Of the 16 classical barriers on the curves, 8 were under 0.1 eV, and the rest were 0.12 to 2.3 eV. So a high barrier or a small cross-section here doesn't show that the real capture is slow."}, "known_error": "A random sample, of 69 levels of 25 defects, was repeated in HSE06 in a cell about twice as large, at one k-point. In gaps over 2 eV the levels moved by 0.3% of the gap on average, the relaxation energies by 1.5% of their mean and the barriers by 5% of theirs. In narrower gaps those were 1.3%, 7% and 27%, the last mostly in a few cases. Cross-sections typically moved under twofold, but at worst by over 10⁵ (in Ge). By the later, fuller set of those repeats, about one in nine distances between the minima, and one in seven Huang–Rhys factors, moved by 10% or more. Searching 26 crossings in all coordinates changed their barriers by about 20% of their mean, and lowered 5 by over 0.1 eV. In a small cell, VASP's HSE06 repeated 172 sums of the two relaxation energies to 0.3% of their mean in the wider gaps, and to 0.5% in the narrower. In one more it ended in another electronic state, and was 55% higher. A barrier that rests on an extended curve is rough. Searching 61 defects again, with three times the random moves, found a lower state at 7 of their 183 stable charges (4%).", "definitions": "Q is the mass-weighted distance along the straight line from the higher charge's minimum (x = 0) to the lower's (x = 1). A charge's relaxation energy is its energy at the other's structure above its own minimum. Its phonon energy is from the cell's curvature along Q about that minimum, and its Huang–Rhys factor counts the phonons in its relaxation. A barrier on the curves is the least classical energy at which the two states meet, with the carrier at its band's edge. Tunnelling or a crossing off the line can make a real activation energy far lower, and a repulsive centre's field adds to it. Marcus's is (released − λ)²/4λ, for the mean relaxation energy λ, where the two are within twofold. A capture is inverted if it releases more than the final charge's relaxation energy. Light's energies are vertical ones, between the level and that band's edge. They're given where they lie in the gap and both charges keep the carrier on the defect, and don't show that it glows. A width is at half height, for a Gaussian. It takes one vibration along the line for all those in the cell, and so is narrower than they would give wherever soft and stiff ones both take part. A cross-section is for direct capture by many phonons alone, into one final structure, and is the coefficient over √(3kT/m), with the density-of-states mass. It leaves out capture through excited or hydrogen-like states, other vibrations, Auger capture and light, so a real one can be far larger. The carrier is taken to be in its band, though many oxides trap holes by themselves. A host's atom between the sites, with an empty site beside it, has sometimes just swung aside by about 1 Å, with its bonds whole. A small v is a vacancy.", "notes_with_values_in_HSE06_unless_they_name_another_method": ["In this host HSE06 traps a hole with no defect, about 0.11 eV from its band's edge. So a defect binds one only by as much as its level is deeper than that.", "Some of these results are doubtful; see the notes after them."], "band_gap_eV": {"HSE06": 5.72, "DD-r²SCAN": 6.58, "HISS": 6.58, "r²SCAN": 4.59}, "level_above_valence_band_eV": {"HSE06": 5.63, "DD-r²SCAN": 6.13, "HISS": 6.38, "r²SCAN": 4.76}, "distance_between_the_minima_u½Å": {"HSE06": 2.39, "DD-r²SCAN": 2.56, "HISS": 2.55, "r²SCAN": 2.1}, "longest_move_of_an_atom_Å": {"HSE06": 0.19, "DD-r²SCAN": 0.2, "HISS": 0.2, "r²SCAN": 0.18}, "part_of_each_relaxation_energy_from_ions_beyond_the_cell_eV": 0.28, "states": [{"charge": 0, "net_spin_μB": 0, "structure_in_HSE06": "One La lies on a 7-fold site of Hf, with 6 O at 2.22 to 2.42 Å and 1 F at 2.33 Å. One F lies on a 3-fold site of O, with 2 Hf at 2.08 to 2.22 Å, 1 La at 2.33 Å and 3 O at 2.42 to 2.64 Å. Those two atoms are 2.33 Å apart.", "relaxation_energy_eV": {"HSE06": 1.05, "DD-r²SCAN": 1.15, "HISS": 1.18, "r²SCAN": 0.86}, "phonon_energy_meV": {"HSE06": 33, "DD-r²SCAN": 33, "HISS": 34, "r²SCAN": 33}, "Huang_Rhys_factor": {"HSE06": 27.0, "DD-r²SCAN": 30.0, "HISS": 30.0, "r²SCAN": 21.0}}, {"charge": -1, "net_spin_μB": 1, "structure_in_HSE06": "One La lies on a 7-fold site of Hf, with 6 O at 2.22 to 2.42 Å and 1 F at 2.33 Å. One F lies on a 3-fold site of O, with 2 Hf at 2.12 to 2.20 Å, 1 La at 2.33 Å and 3 O at 2.42 to 2.65 Å. Those two atoms are 2.33 Å apart.", "relaxation_is_a_rough_one_from_an_extended_curve_in": "HSE06, DD-r²SCAN, HISS and r²SCAN", "relaxation_energy_eV": {"HSE06": 0.79, "DD-r²SCAN": 0.93, "HISS": 0.96, "r²SCAN": 0.67}, "phonon_energy_meV": {"HSE06": 30, "DD-r²SCAN": 31, "HISS": 31, "r²SCAN": 23}, "Huang_Rhys_factor": {"HSE06": 20.0, "DD-r²SCAN": 25.0, "HISS": 25.0, "r²SCAN": 20.0}}], "electron_capture": {"reaction": "F_O–La_Hf(0) + e⁻ → F_O–La_Hf(-1)", "centre": "neutral", "energy_released_eV": {"HSE06": 0.09, "DD-r²SCAN": 0.45, "HISS": 0.2, "r²SCAN": -0.17}, "barrier_rests_on_an_extended_curve_in": "HSE06, DD-r²SCAN, HISS and r²SCAN", "barrier_on_the_curves_eV": {"DD-r²SCAN": 0.07}, "Marcus's_barrier_eV": {"HSE06": 0.19, "DD-r²SCAN": 0.08, "HISS": 0.18, "r²SCAN": 0.29}, "absorbed_light_that_frees_the_carrier_eV": {"HSE06": 1.14, "DD-r²SCAN": 1.6, "HISS": 1.38, "r²SCAN": 0.69}, "direct_multiphonon_cross_section_at_300_K_cm²": {"HSE06": 2.3e-16, "DD-r²SCAN": 1.3e-14, "HISS": 3e-16, "r²SCAN": 1.6e-18}, "its_range_among_the_hybrids_in_decades": 1.8, "in_HSE06": {"coupling_eV_per_u½Å": 0.096, "coupling_taken_at": "F_O–La_Hf(-1)", "Sommerfeld_factor_at_300_K": 1.0, "coefficient_at_300_K_cm³_per_s": 2.2e-09, "cross_section_cm²": {"150 K": 1.3e-17, "450 K": 8.4e-16}, "its_activation_energy_near_300_K_eV": 0.09}}, "hole_capture": {"reaction": "F_O–La_Hf(-1) + h⁺ → F_O–La_Hf(0)", "centre": "attractive", "energy_released_eV": {"HSE06": 5.63, "DD-r²SCAN": 6.13, "HISS": 6.38, "r²SCAN": 4.76}, "barrier_on_the_curves_eV": {"HSE06": "over 2.5", "DD-r²SCAN": "over 2.5", "HISS": "over 2.5", "r²SCAN": "over 2.5"}, "Marcus's_barrier_eV": {"HSE06": "over 2.5", "DD-r²SCAN": "over 2.5", "HISS": "over 2.5", "r²SCAN": "over 2.5"}, "emitted_light_eV": {"HSE06": 4.58, "DD-r²SCAN": 4.98, "HISS": 5.2, "r²SCAN": 3.9}, "its_width_at_0_K_eV": {"HSE06": 0.54, "DD-r²SCAN": 0.56, "HISS": 0.56, "r²SCAN": 0.53}, "doubts_on_the_cross_section": "In HSE06 the capture releases over three times its relaxation energy, where one vibration gives far too little, and other routes usually take over. An attractive centre often captures much faster through its hydrogen-like states.", "direct_multiphonon_cross_section_at_300_K_cm²": {"HSE06": "under 1e-24", "DD-r²SCAN": "under 1e-24", "HISS": "under 1e-24", "r²SCAN": "under 1e-24"}, "in_HSE06": {"coupling_eV_per_u½Å": 0.011, "coupling_taken_at": "F_O–La_Hf(-1)", "Sommerfeld_factor_at_300_K": 15.0}}, "agreement_between_methods": {"the_level_lies": {"in the gap's upper half": "HSE06, DD-r²SCAN and HISS", "outside the gap": "r²SCAN"}, "the_lower_barrier_on_the_curves_is": {"the electron's": "HSE06, DD-r²SCAN, HISS and r²SCAN"}, "the_electron's_capture_is": {"not inverted": "HSE06, DD-r²SCAN, HISS and r²SCAN"}, "the_hole's_capture_is": {"inverted": "HSE06, DD-r²SCAN, HISS and r²SCAN"}, "range_of_λ_among_the_hybrids_as_percent_of_its_mean": 15}, "atoms_in_HSE06": {"orbital_that_takes_the_carrier": "By Löwdin's projections at x = 0.5 and one k-point, which can make like atoms differ, it has 29% on Hf1 (mostly d), 18% on Hf5 (mostly d), 7% on Hf3 (mostly d) and 5% on Hf4 (mostly d), and 14% on the half of the atoms that is furthest from the defect.", "bonds_and_near_distances_that_change_most_Å_from_0_to_-1": ["Hf1–Hf5 3.33 → 3.17", "Hf4–O12 2.265 → 2.119", "Hf1–O10 2.135 → 2.227", "Hf1–O12 2.058 → 2.122", "O11–Hf1 2.213 → 2.274", "Hf5–O14 2.019 → 2.072", "O13–Hf5 2.113 → 2.161"], "columns": "atom | place at x = 0, in Å from the defect's middle | move to x = 1, in Å | moments at x = 0 and 1, in μB | Bader charges likewise", "nearest_atoms": ["La1 | -0.62 -0.92 0.35 | 0.02 0.01 -0.01 | 0.00 0.00 | 2.20 2.19", "F1 | 0.62 0.92 -0.35 | 0.00 0.03 -0.01 | 0.00 0.01 | -0.81 -0.81", "Hf1 | 2.43 1.90 -0.06 | 0.02 0.09 -0.04 | 0.00 0.33 | 2.77 2.52", "Hf2 | -0.21 1.45 -2.34 | 0.01 0.00 0.01 | 0.00 0.01 | 2.78 2.77", "O1 | 1.39 -1.82 0.68 | 0.01 0.00 0.00 | 0.00 0.00 | -1.35 -1.36", "O2 | -1.42 -2.41 -1.19 | 0.01 0.01 0.00 | 0.00 0.00 | -1.40 -1.40", "O3 | -1.85 -2.46 1.63 | 0.01 0.01 -0.01 | 0.00 0.00 | -1.39 -1.40", "O4 | 0.21 -0.08 2.40 | 0.00 0.00 0.01 | 0.00 0.00 | -1.35 -1.35", "O5 | -2.29 0.41 1.45 | 0.01 -0.01 -0.01 | 0.00 0.00 | -1.40 -1.40", "O6 | -1.75 0.35 -1.38 | 0.00 0.00 0.00 | 0.00 0.00 | -1.40 -1.40", "O7 | 1.56 2.47 -1.96 | 0.01 0.00 -0.02 | 0.00 0.01 | -1.37 -1.38", "O8 | 1.13 3.31 0.64 | -0.08 -0.03 0.07 | 0.00 0.03 | -1.36 -1.36", "O9 | 0.96 -0.12 -2.90 | 0.00 0.00 0.00 | 0.00 0.00 | -1.37 -1.37", "O10 | 2.95 0.39 1.35 | 0.01 0.01 0.01 | 0.00 0.01 | -1.41 -1.41", "O11 | 3.34 0.28 -1.26 | 0.01 -0.02 -0.01 | 0.00 0.01 | -1.41 -1.41", "O12 | 3.89 2.96 -1.04 | 0.17 -0.05 -0.09 | 0.00 0.06 | -1.40 -1.45", "Hf3 | 2.72 3.99 -2.69 | 0.02 0.00 0.02 | 0.00 0.09 | 2.77 2.72", "Hf4 | 4.95 1.36 -2.26 | 0.00 -0.01 -0.01 | 0.00 0.04 | 2.76 2.75", "Hf5 | 4.54 4.44 0.38 | -0.07 -0.04 -0.02 | 0.00 0.20 | 2.76 2.63", "O13 | 5.26 5.06 2.27 | -0.01 0.00 -0.01 | 0.00 0.00 | -1.36 -1.37", "O14 | 5.67 5.95 -0.34 | -0.02 -0.01 0.00 | 0.00 0.00 | -1.36 -1.36"]}, "curves_in_HSE06": {"columns": "x | Q in u½Å | the cell's energy in eV above its own minimum, of F_O–La_Hf(0) | of F_O–La_Hf(-1). Brackets mark a point that the curve leaves out, as one charge's electrons are changing their state there or before it, and a dash one that wasn't obtained.", "points": ["-1.89 | -4.53 | 2.599 | (2.723)", "-1.38 | -3.31 | 1.398 | (1.551)", "-0.90 | -2.16 | 0.597 | (0.774)", "-0.43 | -1.03 | 0.138 | (0.333)", "0.00 | 0.00 | 0.000 | (0.196)", "0.25 | 0.60 | 0.047 | (0.191)", "0.50 | 1.20 | 0.189 | 0.120", "0.75 | 1.80 | 0.428 | 0.035", "1.00 | 2.39 | 0.765 | 0.000", "1.51 | 3.62 | 1.769 | 0.178", "1.93 | 4.62 | 2.902 | 0.618", "2.37 | 5.68 | 4.423 | 1.411", "2.83 | 6.78 | 6.340 | 2.609"]}, "host_crystal": {"primitive_cell_Å": ["5.1136 0.0000 -0.0068", "0.0000 5.1816 0.0000", "-0.8647 0.0000 5.2237"], "supercell_matrix": [[-1, 2, -1], [1, 2, 1], [2, -1, -1]], "nearest_image_Å": 12.4, "means_over_directions_in_r²SCAN": {"optical_permittivity": 4.55, "static_permittivity": 17.6, "mean_longitudinal_optical_phonon_meV": 83}, "masses_of_one_band_and_valley_in_HSE06": {"electron": {"density_of_states": 1.6, "harmonic_mean": 1.3}, "hole": {"density_of_states": 3.1, "harmonic_mean": 2.7}}}, "notes_on_the_results": {"notes_with_values_in_HSE06_unless_they_name_another_method": ["This F_O–La_Hf(0) lies 0.02 eV above the lowest that was found at that charge. The level between the two charges' lowest states is at 5.65 eV from the valence band's edge.", "F_O–La_Hf(-1) is never the lowest charge (a negative U), by at least 0.06 eV: 0 and -2 are equal at 5.59 eV from the valence band's edge.", "In r²SCAN the level lies outside the gap, so one of the two charges would give up its carrier to a band."]}, "run_times": ["HSE06 relaxation and search for lower electronic states in our DFT code, 3 runs (144 atoms): 30 to 35 s each on one H100.", "HSE06 in our DFT code: both charges' relaxations, the points of both curves, and the searches for lower electronic states (144 atoms): 230 s on one H100.", "HSE06 relaxation of the perfect supercell, and band edges in the primitive cell, in our DFT code (144 atoms): 19 s on one H200.", "HSE06 electron–phonon couplings with the band edges in our DFT code (144 atoms): 107 s on one H100.", "DD-r²SCAN in our DFT code: both charges' relaxations, the points of both curves, and the searches for lower electronic states (144 atoms): 338 s on one H100.", "DD-r²SCAN relaxation of the perfect supercell, and band edges in the primitive cell, in our DFT code (144 atoms): 26 s on one H200.", "HISS in our DFT code: both charges' relaxations, the points of both curves, and the searches for lower electronic states (144 atoms): 315 s on one H100.", "HISS relaxation of the perfect supercell, and band edges in the primitive cell, in our DFT code (144 atoms): 49 s on one H200.", "r²SCAN in our DFT code: both charges' relaxations, the points of both curves, and the searches for lower electronic states (144 atoms): 1,442 s on 32 vCPUs (Intel Xeon 6975P-C).", "r²SCAN relaxation of the perfect supercell, and band edges in the primitive cell, in our DFT code (144 atoms): 21 s on 32 vCPUs (AMD EPYC)."]}